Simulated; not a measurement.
{"formula": "Eu2Pt3Si5", "space_group": "Ibam", "property": "altermagnetism and spin splitting", "method": {"name": "r²SCAN", "program": "dft", "known_error": "Its classing of a given order agreed with a second analysis for all 137 antiferromagnets in our tests, so it is as sure as the calculated order and structure."}, "notes": ["These values belong to the calculated collinear order, which may well not be the real one, and another order would have others.", "In the calculated order, spins are opposed in all of the Eu–Eu pairs at 4.13 Å and in none at 4.26 Å. The real crystal's pattern can be another.", "The values leave out spin–orbit coupling.", "The remaining notes are on the crystal's structure and ground state.", "r²SCAN puts Eu's filled 4f levels too high, which narrows the gap of a compound of divalent Eu or closes it, and its volume can be 5% too small. It also binds trivalent Eu too weakly, by about 0.6 eV for each Eu atom beyond its usual error, in our test against measurement.", "r²SCAN can choose the wrong magnetic order in a metal."], "structure": {"cell": {"a": 10.029, "b": 11.63, "c": 6.029}, "sites": [["Eu", "8j", 0.2326, 0.3706, 0], ["Pt", "4a", 0, 0, 0.25], ["Pt", "8j", 0.1122, 0.6359, 0], ["Si", "4b", 0.5, 0, 0.25], ["Si", "8g", 0, 0.2298, 0.25], ["Si", "8j", 0.149, 0.1114, 0]], "relaxed_in": "r²SCAN", "starting_structure": "a measured one from the Crystallography Open Database"}, "values": {"is_altermagnet": false, "largest_spin_moment_within_a_sphere_μB": 6.67, "best_other_order_less_best_altermagnet_meV_per_magnetic_atom": -7.4}, "ground_state": {"method": "r²SCAN", "program": "dft", "energy_above_hull_meV_per_atom": 0, "magnetic_order": "antiferromagnetic"}, "notes_on_the_results": {"notes": ["It isn't an altermagnet, since an inversion takes one spin's atoms to the other's, which makes the two spins' bands the same at every k-point. Of the orders that were searched, the best altermagnet lies 7.4 meV per Eu higher. That compares the best order of each sort on the structure and k-points of the search's rougher runs, and so leaves out what each gains by relaxing.", "The remaining notes are on the crystal's structure and ground state.", "Spin–orbit coupling takes the ground state's density of states at the Fermi level from 0.42 to 0.56 per eV per atom."]}}